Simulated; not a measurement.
{"formula": "Rh2IrZn5", "space_group": "I4/mmm", "property": "Bader charges", "method": {"name": "r²SCAN, with Bader's analysis of the density", "program": "our DFT code", "known_error": "In our tests on over 100 crystals, our DFT code's and VASP's mean charges of an element differed by 0.01 e in the median, and by about 0.3 e at most, in perchlorates, where our DFT code's match a calculation with all the electrons."}, "notes": ["Sites are numbered by element in the order of the structure's list, and are given only where an element's atoms differ by 0.05 e or more.", "A Bader charge is not an oxidation state: in a salt it's usually smaller, and in an alloy it also counts how the atoms share the space.", "Our own script averages the atoms' charges, and gives any maximum of the density on a bond between two like atoms of a non-metal or metalloid to those atoms.", "Electrons between the atoms, as in an electride, count as an atom's unless the density has a maximum there.", "The values leave out spin–orbit coupling."], "values": {"mean_charges_e": {"Rh": -0.55, "Ir": -0.89, "Zn": 0.4}, "charges_of_unlike_sites_e": {"Zn1": 0.29, "Zn2": 0.42}, "mean_basin_volumes_Å3": {"Rh": 16.5, "Ir": 18.8, "Zn": 11.1}}, "structure": {"cell": {"a": 6.004, "c": 5.949}, "sites": [["Rh", "4c", 0, 0.5, 0], ["Ir", "2a", 0, 0, 0], ["Zn", "2b", 0, 0, 0.5], ["Zn", "8f", 0.25, 0.25, 0.25]], "relaxed_in": "r²SCAN", "starting_structure": "a calculated one from the Alexandria database"}, "ground_state": {"method": "r²SCAN", "program": "our DFT code", "energy_above_hull_meV_per_atom": 16, "magnetic_order": "none"}, "run_times": {"this_property": ["Our DFT code, r²SCAN single point with Bader charges (8 atoms, 768 k-points): 25 s on 4 vCPUs (Intel Xeon)."]}}